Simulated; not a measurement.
{"formula": "Ca(OH)2", "space_group": "P-3m1", "property": "the electronic and static permittivities, Born charges and optical vibrations at Γ", "method": {"name": "the dielectric response, starting from the crystal as relaxed in HSEsol", "program": "our DFT code", "run_in": "HSEsol", "as_run": ["Our DFT code calculated the response to a field and the vibrations at Γ by perturbation theory in HSEsol, for the relaxed crystal."], "by_quantity": ["birefringence: HSEsol, of the electrons alone, at long wavelengths; in size", "refractive index: HSEsol, of the electrons alone, at long wavelengths"], "in_general": "Perturbation theory gives the electronic permittivity and, except in most magnets, the Born charges. Where it can't take the ground state's functional, another stands in. Harmonic vibrations give the ions' part. Against measurements, r²SCAN's electronic permittivity was typically 5% off (HSE06's 2%), at worst 31% high or 66% low, and the top frequency 3%. Across 120 crystals, r²SCAN's static permittivity was typically 4% off below 20, and 21% above. Our DFT code gives the electrons' response and force constants. A repeat uses VASP. Our own scripts take slopes where runs give only forces or Berry phases, impose symmetry and sum rules, find the modes, and apply Gonze and Lee's formulas."}, "notes": ["Our DFT code calculated the response to a field and the vibrations at Γ by perturbation theory in HSEsol, for the relaxed crystal."], "structure": {"cell": {"a": 3.554, "c": 4.801}, "sites": [["Ca", "1a", 0, 0, 0], ["O", "2d", "1/3", "2/3", 0.2365], ["H", "2d", "1/3", "2/3", 0.4367]], "relaxed_in": "HSEsol", "starting_structure": "a measured one from the Crystallography Open Database"}, "values": {"electronic_permittivity": 2.5, "static_permittivity": 8.5, "refractive_index": 1.582, "birefringence": 0.043, "lowest_optical_vibration_at_Γ_in_cm⁻¹": 257, "highest_vibration_at_Γ_without_the_longitudinal_shift_in_cm⁻¹": 3843, "highest_vibration_at_Γ_with_the_longitudinal_shift_in_cm⁻¹": 3858}, "notes_on_the_results": {"notes": ["Electronic permittivity ε∞, with the ions held: 2.55 in the plane of a and b and 2.41 along c, with a mean of 2.50. Well below the gap and above the vibrations, the mean gives a refractive index of 1.582, and the birefringence is 0.043, with the lower index for a field along c.", "Born charges in e, as means over directions: Ca +2.25, O −1.50, H +0.37.", "Static permittivity, with the ions free and the cell held: 10.8 in the plane of a and b and 4.11 along c, with a mean of 8.55. Of the 6.04 that the ions add to the mean, 4.66 comes from the vibration at 287 cm⁻¹ (kinetic energy 56% O and 38% Ca), 0.82 from that at 353 cm⁻¹ (92% H) and 0.56 from that at 357 cm⁻¹ (51% O and 46% Ca). The polar vibrations' mean frequency, weighted by what each adds and taken over inverse squares, is 299 cm⁻¹.", "Optical vibrations at Γ, without the longitudinal shift, in cm⁻¹: 257 (×2), 287* (×2), 353* (×2), 357*, 373, 717 (×2), 3819, 3843*. Those marked * are infrared-active. The lowest one's kinetic energy is 99% O, and the highest one's 94% H. With the field that a long polar wave brings, the highest frequency in any direction is 3858 cm⁻¹."]}, "run_times": {"this_calculation": ["Our DFT code, HSEsol DFPT Γ-point phonons with their ground state (5 atoms, 240 k-points): 83 s on 16 vCPUs (AMD EPYC).", "Our DFT code, HSEsol single point (5 atoms, 48 k-points): 3 s on 16 vCPUs (AMD EPYC).", "Our DFT code, HSEsol DFPT permittivity and Born charges with their ground state (5 atoms, 48 k-points, 4×4×4 k-mesh for the field's response in a reduced basis, 48-point k-mesh for the exact exchange in that response): 48 s on 16 vCPUs (AMD EPYC).", "Together these used 36 vCPU-minutes."]}}